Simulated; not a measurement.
{"formula": "Ba3Ti2TaO9", "space_group": "P-3m1", "property": "electric field gradients and quadrupole couplings", "method": {"name": "r²SCAN+U (U = 1.4 eV on Ti)", "program": "dft", "known_error": "In our tests on 74 crystals, none a known magnet or with a U, 83 quadrupole couplings lay typically 10% from the measured ones, but small ones can be far off, and in four salts with nearly degenerate d orbitals Fe's Mössbauer splittings were mostly 1.6 to 3 times too large."}, "notes": ["The gradients are for atoms at rest. Vzz is the tensor's principal value of largest size. A coupling is the size of eQVzz/h, for the isotope's tabulated quadrupole moment Q (Stone, IAEA, INDC(NDS)-0833, 2021). A site's number counts its element's sites in the structure's order.", "Spin–orbit coupling is left out, which can move the gradients at and beside Ta. In our tests it moved some heavy elements' by next to nothing, and Bi's in Bi₂Se₃ by over half.", "The gradients are those of the magnetic state, whose order, uneven filling of the orbitals or slight distortion can give a site a gradient or an asymmetry that the structure's symmetry forbids. Where it makes a site's atoms differ, the largest is given. An NQR line leaves out the hyperfine field of that order, which would split it.", "The remaining notes are on the crystal's structure and ground state.", "r²SCAN+U can choose the wrong magnetic order, or give one to a crystal that really has none.", "A U can give moments to a compound with one d electron that really has none, as it does the metal SrVO₃, and VO₂, whose ions really pair."], "caution": "Some of these results are doubtful; see the notes after them.", "values": {"sites": {"Ba1": {"Vzz_1e21_V_per_m2": 0.17, "asymmetry": 0.0, "isotope": "137Ba", "quadrupole_coupling_size_MHz": 0.97, "highest_NQR_line_MHz": 0.485}, "Ba2": {"Vzz_1e21_V_per_m2": -0.54, "asymmetry": 0.0, "isotope": "137Ba", "quadrupole_coupling_size_MHz": 3.08, "highest_NQR_line_MHz": 1.54}, "Ti": {"Vzz_1e21_V_per_m2": -1.48, "asymmetry": 0.0, "Vzz_axis": "along c", "isotope": "49Ti", "quadrupole_coupling_size_MHz": 8.85, "highest_NQR_line_MHz": 1.9}, "Ta": {"Vzz_1e21_V_per_m2": -0.33, "asymmetry": 0.0, "isotope": "181Ta", "quadrupole_coupling_size_MHz": 25.6, "highest_NQR_line_MHz": 5.48}, "O1": {"Vzz_1e21_V_per_m2": 2.1, "asymmetry": 0.04, "isotope": "17O", "quadrupole_coupling_size_MHz": 1.3, "highest_NQR_line_MHz": 0.389}, "O2": {"Vzz_1e21_V_per_m2": 2.03, "asymmetry": 0.04, "isotope": "17O", "quadrupole_coupling_size_MHz": 1.26, "highest_NQR_line_MHz": 0.378}}}, "structure": {"cell": {"a": 5.721, "c": 6.99}, "sites": [["Ba", "1a", 0, 0, 0], ["Ba", "2d", "1/3", "2/3", 0.3312], ["Ti", "2d", "1/3", "2/3", 0.8432], ["Ta", "1b", 0, 0, 0.5], ["O", "3e", 0.5, 0, 0], ["O", "6i", 0.1653, 0.8347, 0.6656]], "relaxed_in": "r²SCAN+U (U = 1.4 eV on Ti)", "starting_structure": "a guess, made by putting other elements into another crystal's structure, and relaxing or resizing it with learned potentials"}, "ground_state": {"method": "r²SCAN+U", "program": "dft", "energy_above_hull_meV_per_atom": 3, "magnetic_order": "ferromagnetic", "kind_of_order_is_decided_in_this_method": false}, "notes_on_the_results": {"notes": ["At Ti, a coarser mesh of k-points changes the gradient by 7%.", "At Ba1, Ba2, Ta, O1 and O2, a coarser mesh of k-points may change the gradient by up to a quarter, or by 0.04 × 10²¹ V/m² where it is small.", "The remaining notes are on the crystal's structure and ground state.", "The magnetic order is undecided, since the lowest states are too close to rank with confidence.", "The Ti ions lie on a symmetry axis and, by a rough count from the net moment, may have their d level partly filled, and no run started from a Jahn–Teller distortion that alternates from ion to ion. So r²SCAN+U could have missed a gap that needs such a distortion, or an order of the orbitals or charges.", "The electrons with a U may settle in several states, and this is the lowest that a search found in this cell.", "The ground state's Fermi level lies about 0.8 eV above a gap of about 2.2 eV, with 1 electron between them for every 15 atoms.", "The crystal comes out as a metal with its U, which suits insulators: a U favours moments, and an order of charges or orbitals that would open a gap can be missed."]}, "run_times": {"this_property": ["r²SCAN+U single point with electric field gradients, 2 runs (15 atoms, spin-polarised): 24 s (525 k-points) and 64 s (972 k-points) on 16 vCPUs (AMD EPYC)."]}}